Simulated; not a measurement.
{"formula": "SrIn2O4", "space_group": "Pnma", "property": "point defect", "of": {"defect": "interstitial H"}, "method": {"name": "r²SCAN supercell at one k-point, searched from several starting structures in PBEsol, corrected for its size, and set against HSE06's band edges, with the energies of the states that are stable or nearly so from a larger supercell of 168 atoms", "program": "VASP 6.6.1, with our DFT code for the band edges and the permittivity, and pydefect 0.10.1 for the correction", "known_error": "Hydrogen's levels were 0.07 eV from measured ones on average in eight semiconductors, though in wide gaps it came out deep where a shallow state is also seen; formation energies were 0.5 eV off for Schottky and Frenkel pairs, nearly all in halides, and a like calculation of neutral oxygen vacancies was 0.8 eV off; those tests had no larger supercell."}, "notes": ["Charges from +1 to −1 were calculated, in a supercell of 84 atoms whose images lie 9.8 Å apart. There, at one mean-value k-point, away from Γ, VASP relaxed 30 defect structures with PBEsol, and then, with r²SCAN, the best at each charge that the defect held. A relaxation stops, often at its first step in the second functional, once it is predicted to gain under 4 meV more in the first or 8 meV in the second, and that gain is counted. One that runs out of steps may have up to 50 meV left. The size correction (after Kumagai and Oba) uses a static permittivity of 12.5 to 14.5 by axis.", "Only its likeliest places were calculated, so a lower one may have been missed. Only the nearest neighbours are listed, so longer bonds may be left out. HSE06 often makes so wide a gap too narrow, by a few tenths of an eV or, in the widest, by over 2 eV, so levels may lie further from one edge or both than is given, and one just inside the true gap may be missed. The edges' error also passes into the formation energies of charged states, and of those with a shallow or localised carrier.", "The remaining notes are on the crystal's structure and ground state.", "The gap in r²SCAN is typically 20 to 30% too narrow, by our tests."], "caution": "Some of these results are doubtful; see the notes after them.", "values": {"host_band_gap_eV": 3.46, "stable_charges": [1, 0], "transition_levels": [{"charges": "+1/0", "above_valence_band_eV": 3.44, "below_conduction_band_eV": 0.02, "kind": "shallow donor"}], "formation_energy_with_fermi_level_at_valence_band_top_eV": {"+1": -1.83, "0": 1.61}, "formation_energy_with_fermi_level_in_mid_gap_eV": -0.1, "growth_for_these_energies": {"favours_the_defect": "most", "chemical_potentials_from_elements_at_0_K_eV": {"H": -0.71}, "in_equilibrium_with": ["H₂ gas at 1000 K and 1 bar"]}}, "structure": {"cell": {"a": 9.85, "b": 3.276, "c": 11.531}, "sites": [["Sr", "4c", 0.2442, 0.25, 0.1526], ["In", "4c", 0.0695, 0.25, 0.3887], ["In", "4c", 0.0812, 0.25, 0.8939], ["O", "4c", 0.0805, 0.25, 0.5745], ["O", "4c", 0.2933, 0.25, 0.8334], ["O", "4c", 0.3792, 0.25, 0.5211], ["O", "4c", 0.4773, 0.25, 0.2828]], "relaxed_in": "r²SCAN", "starting_structure": "a measured one from the Crystallography Open Database"}, "ground_state": {"method": "r²SCAN", "program": "our DFT code", "energy_above_hull_meV_per_atom": 0, "magnetic_order": "none"}, "notes_on_the_results": {"notes": ["Aligned by the mean electrostatic potential, HSE06's valence-band top lies 0.72 eV below r²SCAN's, and its conduction-band bottom 0.15 eV above r²SCAN's, whose gap is 2.60 eV with the supercell's settings. Unless it is said below, a deep level stays put while those edges move, so its depth changes by that edge's shift.", "With r²SCAN, VASP also relaxed the states that are stable or nearly so in a larger supercell, of 168 atoms whose images lie 13.9 Å apart, and corrected them likewise. That changed their energies by 0.00 eV at +1. The results include those changes, while the structures and any other state's energy are the first cell's. Counting from the valence-band top, the first cell alone gave (+1/0) shallow, about 0.021 eV from the conduction-band bottom by a hydrogen-like model.", "The level (+1/0) is shallow: no deeper state of its electron was found by a search that began in PBEsol, and a hydrogen-like model with a calculated band mass of 0.27 free-electron masses binds it by roughly 0.021 eV.", "At a charge of +1, it has 1 O at 1.01 Å.", "With the Fermi level at the valence-band top, the formation energy is 6.39 eV at a charge of −1. By these runs that charge is never stable, and in a larger cell the defect may not keep it.", "H₂ is taken as no richer than at 1000 K and 1 bar, and all else is at 0 K. Steam and hydrogen's other gaseous compounds are counted only as solids at 0 K, so in a crystal that hydrogen reduces easily the true formation energy is higher. With the Fermi level less than 1.83 eV above the valence-band top its energy is below zero, so it would form until it had pushed the Fermi level back."]}, "run_times": {"this_property": ["Our DFT code, r²SCAN single point (28 atoms, 24 k-points): 14 s on 4 vCPUs (Intel Xeon 6975P-C).", "Our DFT code, HSE06 single point with band energies (28 atoms, 24 k-points, bands at 7 k-points): 2.5 min on 16 vCPUs (AMD EPYC).", "Our DFT code, r²SCAN single point with band energies (28 atoms, 81 k-points, bands at 4 k-points): 41 s on 4 vCPUs (Intel Xeon Platinum 8259CL).", "Our DFT code, r²SCAN DFPT Γ-point phonons, permittivity and Born charges with their ground state (28 atoms, 48 k-points, further k-points of its own for the field's response): 22 min on 4 vCPUs (Intel Xeon Platinum 8259CL).", "pydefect, finite-size charge corrections, 30 runs: 2 to 3 s each on 4 vCPUs (AMD EPYC), summing to 80 s.", "Its runs, timed or not, include those on the perfect crystal, and any on an element, but not those behind its hull of competing phases."]}}